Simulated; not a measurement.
{"formula": "ScHfB4", "space_group": "Immm", "property": "optical response and colour of a metal", "method": {"name": "r²SCAN", "program": "dft", "known_error": "In our tests on 21 metals, its reflectance near 633 nm missed the measured one by 4 percentage points in the median, but by 19 to 28 in copper, TiN and AuAl₂, and in an earlier test by 38 in VN."}, "notes": ["The spectrum is that of independent particles, without local fields or spin–orbit coupling. The free electrons' damping isn't calculated, but taken as 0.1 eV. The transitions between bands are smeared by 0.1 eV, and their lifetimes, which would smooth peaks and dips, are left out.", "A reflectance is a flat surface's at normal incidence, and the colour is that of its mirror reflection in daylight. They and ε are means over polarisations. The film is free-standing and has that mean ε, and the sunlight is AM1.5G. The sphere is far smaller than the wavelength, and a value for a range is a mean over photon energy.", "The lowest plasmon is taken as the first energy at which ε₁ rises through zero with an ε₂ under 2, or under 5 if that zero is sharp. The strongest peak of energy loss can lie far higher."], "values": {"unscreened_plasma_energy_of_free_electrons_eV": 5.44, "least_unscreened_plasma_energy_over_polarisations_eV": 5.25, "polarisation_of_plasmon_and_onset": "none, as they are those of the mean ε", "lowest_plasmon_eV": 1.44, "interband_onset_eV": null, "width_of_clear_window_above_plasmon_eV": 0.0, "reflectance_percent": {"450 nm": 47, "550 nm": 42, "633 nm": 36, "650 nm": 35}, "permittivity_at_633_nm": {"ε1": 10, "ε2": 9.4}, "interband_ε2": {"0.5 eV": 11, "0.75 eV": 18, "1 eV": 8.9, "1.25 eV": 3.9, "1.5 eV": 3.4, "2 eV": 9.6, "3 eV": 14, "5 eV": 7.0}, "colour_CIELAB": {"L*": 70, "a*": -3, "b*": -6, "C*": 6}, "sunlight_absorbed_by_an_opaque_piece_percent": 50, "daylight_through_a_10_nm_film_percent": 32, "width_of_hyperbolic_range_eV": 0.0, "absorption_of_a_small_sphere_in_water_um2_per_um3": {"400 to 700 nm": 11, "700 to 1350 nm": 12}, "mean_interband_ε2_from_800_to_2500_nm": 9.3}, "structure": {"cell": {"a": 3.137, "b": 5.438, "c": 6.99}, "sites": [["Sc", "2a", 0, 0, 0], ["Hf", "2c", 0.5, 0.5, 0], ["B", "8l", 0, 0.3334, 0.2505]], "relaxed_in": "r²SCAN", "starting_structure": "a calculated one from the Open Quantum Materials Database"}, "ground_state": {"method": "r²SCAN", "program": "dft", "energy_above_hull_meV_per_atom": 0, "magnetic_order": "none"}, "notes_on_the_results": {"notes": ["The free electrons' plasma energy is 5.44 eV (5.4 along a, 5.3 along b and 5.6 along c). With the transitions between bands, the lowest plasmon lies at 1.44 eV, where the mean ε₁ rises through zero and ε₂, with the free electrons' part, is 4.1. With such a loss a zero counts only if its width is under a fifth of its energy, and this one's width is 0.22 eV, which depends on the assumed damping. By axis, the lowest plasmons are: 1.43 eV along a, none under 8 eV (a zero at 1.50 eV is too damped) along b and 1.39 eV along c.", "Up to 8 eV, the mean ε₂ of the transitions between bands has local peaks of 19 at 0.7 eV, 16 at 2.6 eV and 9.1 at 5.8 eV. It is already over 1 at 0.3 eV, the lowest energy that is looked at, so no onset is given. It is over 1 at the plasmon, so no clear window, in which it would stay under 1, opens there.", "At 633 nm, depending on the polarisation, it reflects 39% along a, 37% along b and 34% along c, a contrast of 5 points.", "Between 0.5 and 5 eV, a small sphere of it in water absorbs with its most prominent peak at 1.34 eV, where its cross-section for each volume is 31 μm² per μm³ and ε is −3.8 + 3.7i for the polarisation that absorbs most. By 5 eV that cross-section has risen further, to 50. The sphere's plasmon needs ε₁ near −3.5 and a small ε₂.", "From 4.15 eV to 4.95 eV, ε₁ is negative for one polarisation and positive for another, and that is the widest of several such stretches. But to count as hyperbolic it has to be larger in size than ε₂ in both, and no such range is 0.05 eV wide. Within that stretch it comes nearest at 4.76 eV, where ε is 1.7 + 7.3i along a, 2.0 + 7.1i along b and −1.4 + 8.4i along c."]}, "run_times": {"this_property": ["r²SCAN single point with independent-particle optics (6 atoms, 1,152 k-points, 56 bands, k·p interpolation between the k-points): 42 s on 4 vCPUs (AMD EPYC)."]}}